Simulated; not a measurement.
{"title": "HBr breaking the Si–Ge back bond of (*Ge)₂(*GeH)Si(OH), on Si₀.₅Ge₀.₅(100), with OH on each dimer's Si and H on its Ge, on alternate sides of the row, at site 4", "sort": "cleavage of a back bond", "process": "chemical etching, by neutral molecules or atoms in a vacuum, with no ions, light or solvent", "equation": "(*Ge)₂(*GeH)Si(OH) + HBr(g) → (*Ge)(*GeH)SiBr(OH) + *GeH", "notation": "A star marks an atom that is bound to the rest of the solid, a dot a dangling bond, and (g) one molecule or atom in the gas.", "surface": "Si₀.₅Ge₀.₅(100), with OH on each dimer's Si and H on its Ge, on alternate sides of the row.", "molecules": ["HBr, hydrogen bromide"], "series": [{"series": "A molecule breaks one of a surface atom's bonds (the proton's relay: none; the surface: Si₀.₅Ge₀.₅(100), with OH on each dimer's Si and H on its Ge, on alternate sides of the row; the site: 4; the bond: to *Ge (a back bond); the atom's end groups: (OH); the atom's bonds to the solid: 3)", "what_changes": "the etchant", "here": "HBr"}, {"series": "A molecule breaks one of a surface atom's bonds (the etchant: HBr; the proton's relay: none; the surface: Si₀.₅Ge₀.₅(100), with OH on each dimer's Si and H on its Ge, on alternate sides of the row; the site: 4; the atom's end groups: (OH); the atom's bonds to the solid: 3; the kind of bond: one to the solid)", "what_changes": "the bond", "here": "to *Ge (a back bond)"}, {"series": "A molecule breaks one of a surface atom's bonds (the etchant: HBr; the proton's relay: none; the atom's end groups: (OH); the atom's bonds to the solid: 3; the kind of bond: one to the solid)", "what_changes": "the surface and its site, and where an atom has unlike bonds the one that breaks", "here": "Si₀.₅Ge₀.₅(100), with OH on each dimer's Si and H on its Ge, on alternate sides of the row; site 4; (*Ge)₂(*GeH)Si(OH); bond to *Ge (a back bond)"}], "method": {"slab": "The slab was cut from the bulk crystal, with 7 atomic layers and an H-capped back. The lowest 2 layers and their H are held. The best arrangements from annealing with the learned potential PET-MAD-S were at most 0.01 eV lower in DFT. For this record DFT relaxed all but the 32 held atoms of the slab's 84 (Ge₂₈Si₂₈H₂₄O₄), in a periodic cell of 11.07 by 11.07 Å at 90° (1.22 nm²) that is 27.5 Å high. The cell's sides and the held atoms' places were set beforehand, with our DFT code, another plane-wave PAW code.", "dft": "Plane-wave PAW DFT in VASP 6.6.1, with a cutoff of 500 eV, a 2×2 mesh of k-points shifted from Γ by 0.5 and 0.5 of a step, Gaussian smearing of 0.01 eV and a dipole correction. Each gas is one molecule in a box, at the same cutoff. The PAW datasets are VASP's Br_GW, Ge_GW, Ge_d, H_GW, O_GW_new and Si, whose projectors are applied in real space on slabs. Of an element's two, the one with the d shell as valence is for its atoms in the bonds that the search named, those that leave, those bound to N, O or F before the step, and a gas's. Structures were converged on r²SCAN+rVV10's own forces, to 0.03 eV/Å unless a doubt says otherwise, by our optimiser, in which a learned potential only chooses the next point. Each energy is then a single point from a fresh start, with its total moment held at a whole number. Where a closed shell on a slab had orbitals that polarise easily, or a narrow gap, a start with opposed moments was tried too, and a triplet if that won, if the gap was narrow or, in r²SCAN+rVV10, if one atom had filled and empty levels close together. A molecule with a small gap was tried at other total moments. Other methods began from r²SCAN+rVV10's moments, and on a slab kept an open shell's total. The lowest state is given, and that search can miss a lower one. The values in HSE06-D3(BJ), rev-vdW-DF2 and RPBE are such single points on r²SCAN+rVV10's structures, and not those methods' own minima or saddles. RPBE has no dispersion term, so can put a state that dispersion binds, as it does a large adsorbed molecule, far too high. Short launches in RPBE start each run, seed its spins, and print the charges of r²SCAN+rVV10's orbitals, which they then hold still. Their energies and forces, of which VASP can warn, aren't used. HSE06's exact exchange is on VASP's coarser grid (PRECFOCK = Fast), which by an estimate puts about 1% of such cases off by 0.02 to 0.05 eV, or over 10% of a small value.", "search": "Paths were searched with the potential PET-MAD (PET-MAD-S 1.6, learned from r²SCAN without spin), with D3(BJ) added. From 2 choices of reacting atoms it relaxed 160 poses with the bonds half made, tried to climb from 11 of them to saddles, and drove the bonds from 16 other starts, and found 8 paths, repeats included. 3 of the lowest paths were then tried in DFT. The record gives one that runs downhill from the gas if there is one, and otherwise the lowest, preferring those without side reactions. Each saddle has a negative curvature in DFT, and was followed down on both sides. A lower path, or another reaction altogether, may exist. Any barrier between the gas and the path's start wasn't searched for in DFT. Beside those counts, a second search from 29 new starts, with another learned potential, offered DFT one further path. The path that is given came from it. The lowest product was also sought by a second search, from new starts. Adsorbed forms were then sought again, by 114 relaxations on PET-MAD, this time also keeping those in which a proton passes to a base. DFT relaxed none of the new forms.", "clusters": "A value “on a cluster” is the slab's in HSE06-D3(BJ), plus the named method's less HSE06-D3(BJ)'s on H17BrGe6OSi3, which is cut from each structure around the reacting atoms, with H on its 13 cut bonds. A gas is its own cluster. Those runs are PySCF's, all-electron and scalar-relativistic (X2C), with density fitting and no counterpoise correction. The functionals are in x2c-TZVPPall with added diffuse functions, and the VV10 and rVV10 terms are evaluated on densities that were converged without them. Whatever the cluster leaves out, such as most of a molecule's binding by dispersion, stays the hybrid's. As a test of the cut, the change from r²SCAN+rVV10 to HSE06-D3(BJ) in the barrier differs by 0.00 eV between cluster and slab, or 0% of that value. In six steps of deposition, ωB97M-V's values on a cluster lay a mean 0.07 eV (6%) from its values on the whole slab in our DFT code, mostly binding more, and 0.19 eV (25%) for one adsorption.", "zero_point_terms": "They are harmonic, from the vibrations of 13 atoms at and around the reacting bonds, with all the others held. DFT's are from central differences of 0.03 Å, which soften the turning of an X–H, so that a free H₂'s or HF's reads up to about 200i cm⁻¹. "}, "known_errors": ["Where 17 saddles from the same search were set against experiments, mostly for small molecules on silicon and metals, r²SCAN+rVV10's energy from the gas was off by 0.38 eV on average (70% of their mean size), and too low in 16. Against seven measured activation energies of eliminations from silanes, halodisilanes and germanes in the gas, r²SCAN+rVV10 with zero-point terms was off by 0.18 eV on average (8%), and missed our mark on the changes between like reactions (0.28 eV off, or about 100% of their mean size). On those molecules ωB97M-V (7%) and CCSD(T) (5%) met our marks. The highest step of one atom's removal didn't predict the measured activation energies of eight whole etches of Si and SiO₂, and missed our mark. Three of those, all by halogens or their atoms, had a stage for which no path to a stable product was found, and the other five were off by 0.8 eV on average (about 80%). These checks, and any counts of repeated searches, are from calculations in our DFT code, another code. The quickest 26 of 28 steps that were searched afresh in both codes had the same sort of outcome, though in one a search found only a part of the path. Their r²SCAN+rVV10 barriers and other energies differed by a mean 0.018 eV (under 2%), and by at most 0.05 eV but for two reaction energies (0.13 and 0.28 eV), whose searches probably found different products. The other 2 weren't compared.", "In a random 44 steps with a whole barrier, a harder search from another seed moved that by a mean 0.04 eV (3%), and lowered no highest saddle by over 0.05 eV, but in two it found only a barrier 0.3 or 0.5 eV (5 or 48%) higher. Of eight with a partial or stray path, it lowered one by 1.05 eV (75% of those barriers' mean). Of 11 with no barrier, it gave a saddle in one. ", "Energies are electronic ones, extrapolated to no smearing, with no zero-point, thermal or entropy terms and no spin–orbit coupling. They hold for this slab and coverage, and the slab's size wasn't varied for this case.", "A lower adsorbed form may still lie nearby. "], "doubts": ["The alloy is one random arrangement, with each layer half Ge and every dimer Si–Ge, whereas Ge gathers at a real face."], "reacting_bonds": {"mechanism_searched": "The reacting Si atom gains Br, and the Ge atom from which it parts gains H.", "site_and_mechanism": "directly", "bonds_to_form": ["Si53–Br85", "Ge46–H86"], "bonds_to_break": ["Br85–H86", "Si53–Ge46"]}, "outcome": "Two saddles were found on the path.", "values": [{"quantity": "barrier", "definition": "The energy of saddle 2 less that of the adsorbed complex. It's the path's largest rise from a minimum to a later saddle. The path itself starts 0.12 eV above the latter, and no barrier between those two was calculated. Each method takes its own largest such value, among the sound states that it calculated, so in ωB97M-V on a cluster it's from the adsorbed complex to saddle 1.", "eV": {"r²SCAN+rVV10": 0.75, "HSE06-D3(BJ)": 0.85, "rev-vdW-DF2": 0.71, "RPBE": 1.05, "ωB97M-V on a cluster": 1.04}, "agreement": "The slab's 3 methods with dispersion span 0.14 eV, or 19% of r²SCAN+rVV10's value.", "zero_point_term_to_add_eV": {"r²SCAN+rVV10": -0.01}}, {"quantity": "saddle's energy from the gas", "definition": "The energy of saddle 2 less that of the reactants apart. It's negative where the saddle lies below the gas's level. Each method takes its own largest such value, among the sound states that it calculated, so in ωB97M-V on a cluster it's from the reactants apart to saddle 1.", "eV": {"r²SCAN+rVV10": 0.27, "HSE06-D3(BJ)": 0.33, "rev-vdW-DF2": 0.23, "RPBE": 0.95, "ωB97M-V on a cluster": 0.56}, "agreement": "The slab's 3 methods with dispersion agree on the sign, and span 0.10 eV, or 37% of r²SCAN+rVV10's value. RPBE, without dispersion, has the same sign as r²SCAN+rVV10.", "zero_point_term_to_add_eV": {"r²SCAN+rVV10": 0.05}}, {"quantity": "reverse barrier", "definition": "The energy of saddle 2 less that of the path's end. It's the largest such rise on the way back from the path's end. Each method takes its own largest such value, among the sound states that it calculated, so in ωB97M-V on a cluster it's from the path's end to saddle 1.", "eV": {"r²SCAN+rVV10": 0.53, "HSE06-D3(BJ)": 0.55, "rev-vdW-DF2": 0.43, "RPBE": 0.57, "ωB97M-V on a cluster": 0.8}, "agreement": "The slab's 3 methods with dispersion span 0.12 eV, or 23% of r²SCAN+rVV10's value.", "zero_point_term_to_add_eV": {"r²SCAN+rVV10": -0.01}}, {"quantity": "largest rise", "definition": "Each method's own largest rise from one state to a later one, between the reactants and the products, among the states that it calculated. In r²SCAN+rVV10 it's from the adsorbed complex to saddle 2.", "eV": {"r²SCAN+rVV10": 0.75, "HSE06-D3(BJ)": 0.85, "rev-vdW-DF2": 0.71, "RPBE": 1.05, "ωB97M-V on a cluster": 1.04}, "agreement": "The slab's 3 methods with dispersion span 0.14 eV, or 19% of r²SCAN+rVV10's value.", "zero_point_term_to_add_eV": {"r²SCAN+rVV10": -0.01}}, {"quantity": "adsorption energy", "definition": "The energy of the adsorbed complex less that of the reactants apart. It's negative where the gas binds, before it reacts. Only places near the reacting sites were searched.", "eV": {"r²SCAN+rVV10": -0.48, "HSE06-D3(BJ)": -0.53, "rev-vdW-DF2": -0.48, "RPBE": -0.1, "ωB97M-V on a cluster": -0.48}, "agreement": "The slab's 3 methods with dispersion agree on the sign, and span 0.05 eV, or 10% of r²SCAN+rVV10's value. RPBE, without dispersion, has the same sign as r²SCAN+rVV10.", "zero_point_term_to_add_eV": {"r²SCAN+rVV10": 0.06}}, {"quantity": "reaction energy", "definition": "The energy of the path's end less that of the reactants apart. It's negative where the step releases energy. The product is the minimum in which this path ends, and may not be the lowest.", "eV": {"r²SCAN+rVV10": -0.26, "HSE06-D3(BJ)": -0.23, "rev-vdW-DF2": -0.2, "RPBE": 0.38, "ωB97M-V on a cluster": -0.24}, "agreement": "The slab's 3 methods with dispersion agree on the sign, and span 0.06 eV, or 23% of r²SCAN+rVV10's value. RPBE, without dispersion, has the opposite sign to r²SCAN+rVV10.", "zero_point_term_to_add_eV": {"r²SCAN+rVV10": 0.06}}, {"quantity": "reaction energy to the lowest product found", "definition": "The same equation's energy, to the lowest product of a separate search over sites and conformers, which a learned potential proposed and DFT relaxed. No path to that product was calculated. This case's series take this value. Its route or site: directly. In it Ge45 is bonded to H86, Si37, Si40 and Ge52; Si53 is bonded to O79, Br85, Ge50 and Ge46; Br85 is bonded to Si53; H86 is bonded to Ge45.", "eV": {"r²SCAN+rVV10": -0.55, "HSE06-D3(BJ)": -0.52, "rev-vdW-DF2": -0.52, "RPBE": 0.04}, "agreement": "The slab's 3 methods with dispersion agree on the sign, and span 0.03 eV, or 5% of r²SCAN+rVV10's value. RPBE, without dispersion, has the opposite sign to r²SCAN+rVV10."}], "rate_constants": {"about": "log₁₀ of rates in s⁻¹ over one saddle at one site, by harmonic transition-state theory. Each takes its method's energies, and r²SCAN+rVV10's quantum vibrations of the atoms that the zero-point terms cover, with those under 50 cm⁻¹ raised to that. The spread is that of the methods with dispersion. It isn't the whole error, since tunnelling, other paths, anharmonic motion and the other atoms' entropy are left out. None is given where a barrier is too low for the theory, or from a molecule that the method binds by under 3kT. They haven't been checked against measurements, and aren't rates of growth or etching.", "tables": [{"of": "From the gas over saddle 2. It's for a free site and an ideal gas at 1 Torr, and holds while adsorbed molecules mostly desorb again. None is given where they would mostly fill the site. In ωB97M-V on a cluster another of the path's rises is larger, so there the step can be slower than this.", "rates": [{"celsius": 25, "log10_per_second": {"r²SCAN+rVV10": -3.1, "HSE06-D3(BJ)": -4.1, "rev-vdW-DF2": -2.5, "RPBE": -14.6, "ωB97M-V on a cluster": -4.5}, "spread_in_decades": 2.0}, {"celsius": 250, "log10_per_second": {"r²SCAN+rVV10": -0.9, "HSE06-D3(BJ)": -1.5, "rev-vdW-DF2": -0.6, "RPBE": -7.5, "ωB97M-V on a cluster": -1.7}, "spread_in_decades": 1.1}, {"celsius": 600, "log10_per_second": {"r²SCAN+rVV10": 0.4, "HSE06-D3(BJ)": 0.0, "rev-vdW-DF2": 0.6, "RPBE": -3.6, "ωB97M-V on a cluster": -0.1}, "spread_in_decades": 0.7}]}, {"of": "From the adsorbed complex over saddle 2. The molecule can desorb instead, so this doesn't rank gases by how readily they react. In ωB97M-V on a cluster another of the path's rises is larger, so there the step can be slower than this.", "rates": [{"celsius": 25, "log10_per_second": {"r²SCAN+rVV10": 0.0, "HSE06-D3(BJ)": -1.7, "rev-vdW-DF2": 0.7, "RPBE": null, "ωB97M-V on a cluster": -1.4}, "spread_in_decades": 2.4}, {"celsius": 250, "log10_per_second": {"r²SCAN+rVV10": 5.4, "HSE06-D3(BJ)": 4.4, "rev-vdW-DF2": 5.8, "RPBE": null, "ωB97M-V on a cluster": 4.6}, "spread_in_decades": 1.4}, {"celsius": 600, "log10_per_second": {"r²SCAN+rVV10": 8.3, "HSE06-D3(BJ)": 7.7, "rev-vdW-DF2": 8.5, "RPBE": null, "ωB97M-V on a cluster": 7.8}, "spread_in_decades": 0.8}]}, {"of": "Backwards from the path's end over saddle 2. In ωB97M-V on a cluster another of the path's rises is larger, so there the step can be slower than this.", "rates": [{"celsius": 25, "log10_per_second": {"r²SCAN+rVV10": 4.0, "HSE06-D3(BJ)": 3.6, "rev-vdW-DF2": 5.6, "RPBE": 3.2, "ωB97M-V on a cluster": 2.9}, "spread_in_decades": 2.7}, {"celsius": 250, "log10_per_second": {"r²SCAN+rVV10": 7.8, "HSE06-D3(BJ)": 7.6, "rev-vdW-DF2": 8.7, "RPBE": 7.4, "ωB97M-V on a cluster": 7.2}, "spread_in_decades": 1.5}, {"celsius": 600, "log10_per_second": {"r²SCAN+rVV10": 9.8, "HSE06-D3(BJ)": 9.7, "rev-vdW-DF2": 10.4, "RPBE": 9.5, "ωB97M-V on a cluster": 9.4}, "spread_in_decades": 1.0}]}]}, "states": {"about": "All of these are r²SCAN+rVV10's, unless a key names another method. An atom's number is its place in the cell, and a bonded neighbour is any atom within about 1.3 times the sum of the covalent radii, which at a saddle can be a mere contact. Energies count from the surface before the step, with any arriving gas far away. An imaginary wavenumber is from DFT's curvature along a direction that the optimiser's model gave, so its size is roughly a lower limit. Stiff vibrations are the harmonic ones above 1300 cm⁻¹, of the atoms around the reacting bonds alone. A slab's gap and edges are those of the whole thin slab at its k-points, surface states and underside included, so they aren't the material's own. Those points omit Γ, so they can overstate even the slab's gap, and serve only to compare states. Where a molecule has no bound empty level, its LUMO is a state of its box. The dipole is the whole cell's, and is positive where its positive end is on top. Bader's charges are left out where their basins were doubtful, and on a slab with covalent bonds between like atoms, where their signs can mislead. Hirshfeld's are on another scale, and are usually several times smaller. ", "in_order": [{"state": "the surface before the step", "is": "a minimum", "lengths_Å": {"Si53–Ge46": 2.39}, "stiff_vibrations_per_cm": [2058, 2068, 3806], "bonded_neighbours_Å": {"Ge46": "Si53 2.39, Ge38 2.44, Ge54 2.44, Ge33 2.45", "Si53": "O79 1.66, Ge46 2.39, Ge45 2.39, Ge50 2.46"}, "hirshfeld_charges_e": {"Ge46": -0.02, "Si53": 0.18}, "gap_eV": {"r²SCAN+rVV10": 1.49, "HSE06-D3(BJ)": 1.89}, "band_edges_from_the_vacuum_eV": {"r²SCAN+rVV10": {"highest_filled": -4.73, "lowest_empty": -3.24}, "HSE06-D3(BJ)": {"highest_filled": -4.99, "lowest_empty": -3.1}}, "dipole_e_Å": 0.22}, {"state": "the arriving gas", "is": "a molecule of HBr", "lengths_Å": {"Br85–H86": 1.42}, "stiff_vibrations_per_cm": [2650], "bonded_neighbours_Å": {"Br85": "H86 1.42", "H86": "Br85 1.42"}, "hirshfeld_charges_e": {"Br85": -0.09, "H86": 0.09}, "homo_lumo_gap_eV": {"r²SCAN+rVV10": 6.77, "HSE06-D3(BJ)": 7.31}}, {"state": "the adsorbed complex", "is": "a minimum off the path, the lowest that was found with the gas whole, which may lie at another site", "energy_eV": -0.48, "lengths_Å": {"Br85–H86": 1.48, "H86–O73": 1.63, "Br85–H80": 2.43}, "stiff_vibrations_per_cm": [1932, 2067, 2088, 3641], "bonded_neighbours_Å": {"O73": "H74 0.96, Si49 1.69", "H80": "O79 0.97", "Br85": "H86 1.48", "H86": "Br85 1.48"}, "hirshfeld_charges_e": {"O73": -0.24, "H80": 0.11, "Br85": -0.08, "H86": 0.06}, "gap_eV": {"r²SCAN+rVV10": 1.47, "HSE06-D3(BJ)": 1.88}, "dipole_e_Å": -0.01}, {"state": "the path's start", "is": "a minimum", "energy_eV": -0.35, "lengths_Å": {"Si53–Br85": 4.38, "Ge46–H86": 3.6, "Br85–H86": 1.49, "Si53–Ge46": 2.39}}, {"state": "saddle 1", "is": "a saddle", "energy_eV": 0.25, "lengths_Å": {"Si53–Br85": 3.52, "Ge46–H86": 1.77, "Br85–H86": 2.0, "Si53–Ge46": 2.69}, "angles_deg": {"H86–Br85–Si53": 24, "Ge46–Si53–Br85": 66, "Br85–H86–Ge46": 134, "Si53–Ge46–H86": 44}, "imaginary_wavenumber_per_cm": 460, "stiff_vibrations_per_cm": [2117, 2121, 3520], "bonded_neighbours_Å": {"Ge46": "H86 1.77, Ge54 2.44, Ge38 2.46, Ge33 2.47, Si53 2.69", "Si53": "O79 1.63, H86 1.87, Ge45 2.40, Ge50 2.44, Ge46 2.69", "Br85": "none", "H86": "Ge46 1.77, Si53 1.87"}, "hirshfeld_charges_e": {"Ge46": 0.05, "Si53": 0.23, "Br85": -0.18, "H86": -0.03}, "gap_eV": {"r²SCAN+rVV10": 1.56, "HSE06-D3(BJ)": 1.96}, "dipole_e_Å": -0.28}, {"state": "intermediate 1", "is": "a minimum", "energy_eV": 0.01, "lengths_Å": {"Si53–Br85": 3.73, "Ge46–H86": 1.67, "Br85–H86": 2.89, "Si53–Ge46": 3.18}, "other_bonds_since_the_reactants": "Si53–H86 formed"}, {"state": "saddle 2", "is": "a saddle", "energy_eV": 0.27, "lengths_Å": {"Si53–Br85": 2.95, "Ge46–H86": 1.68, "Br85–H86": 2.71, "Si53–Ge46": 3.19}, "angles_deg": {"H86–Br85–Si53": 32, "Ge46–Si53–Br85": 69, "Br85–H86–Ge46": 102, "Si53–Ge46–H86": 12}, "stiff_vibrations_per_cm": [1807, 2112, 2114, 3643], "bonded_neighbours_Å": {"Ge46": "H86 1.68, Ge38 2.42, Ge54 2.42, Ge33 2.45", "Si53": "H86 1.59, O79 1.63, Ge45 2.40, Ge50 2.45", "Br85": "none", "H86": "Si53 1.59, Ge46 1.68"}, "hirshfeld_charges_e": {"Ge46": 0.1, "Si53": 0.26, "Br85": -0.28, "H86": -0.09}, "gap_eV": {"r²SCAN+rVV10": 1.48, "HSE06-D3(BJ)": 1.9}, "dipole_e_Å": -0.25}, {"state": "the path's end", "is": "a minimum", "energy_eV": -0.26, "lengths_Å": {"Si53–Br85": 2.28, "Ge46–H86": 1.55, "Br85–H86": 2.72, "Si53–Ge46": 3.55}, "stiff_vibrations_per_cm": [1982, 2091, 2101, 3796], "bonded_neighbours_Å": {"Ge46": "H86 1.55, Ge38 2.40, Ge33 2.42, Ge54 2.43", "Si53": "O79 1.66, Br85 2.28, Ge50 2.44, Ge45 2.46", "Br85": "Si53 2.28", "H86": "Ge46 1.55"}, "hirshfeld_charges_e": {"Ge46": 0.04, "Si53": 0.23, "Br85": -0.1, "H86": -0.09}, "gap_eV": {"r²SCAN+rVV10": 1.62, "HSE06-D3(BJ)": 2.03}, "dipole_e_Å": 0.05}]}, "structures": {"about": "Positions in Å of the reacting groups and the atoms that hold them, with the vacuum along +z. The minima and saddles are r²SCAN+rVV10's. The slab is periodic in its plane, so two bonded atoms may be printed a cell apart.", "the path's start": "Ge33 2.73 5.49 12.63; Ge38 -0.02 8.32 12.40; Ge45 -1.43 4.23 13.83; Ge46 1.28 6.95 13.97; Ge50 -2.28 7.77 15.16; Si53 -0.55 6.01 15.17; Ge54 2.24 8.92 15.06; O79 -0.26 5.44 16.69; Br85 2.78 6.20 18.00; H86 2.72 7.47 17.23", "saddle 1": "Ge33 2.75 5.46 12.63; Ge38 -0.07 8.32 12.40; Ge45 -1.41 4.24 13.85; Ge46 1.38 7.06 13.93; Ge50 -2.34 7.87 15.13; Si53 -0.72 6.06 15.27; Ge54 2.29 8.96 15.16; O79 -0.72 5.72 16.87; Br85 2.38 5.36 16.79; H86 1.15 6.08 15.38", "saddle 2": "Ge33 2.75 5.41 12.61; Ge38 -0.05 8.35 12.36; Ge45 -1.43 4.25 13.93; Ge46 1.50 7.16 13.78; Ge50 -2.42 7.84 15.18; Si53 -0.89 5.96 15.52; Ge54 2.34 8.97 15.16; O79 -1.13 5.73 17.12; Br85 1.71 4.87 16.37; H86 0.38 6.75 14.95", "the path's end": "Ge33 2.77 5.47 12.54; Ge38 -0.03 8.35 12.33; Ge45 -1.48 4.21 14.01; Ge46 1.40 7.05 13.76; Ge50 -2.36 7.91 15.21; Si53 -1.22 5.84 15.83; Ge54 2.25 8.86 15.13; O79 -2.42 5.47 16.92; Br85 0.61 5.66 17.16; H86 0.35 6.18 14.50"}, "run_times": ["search for the step's paths with the learned potential PET-MAD and D3(BJ) (86 atoms): 3,993 s on 16 vCPUs (AMD EPYC).", "starts for a second search with the learned potential PET-MAD and D3(BJ) (86 atoms): 308 s on 8 vCPUs (AMD EPYC).", "searches for saddles and their ends with a learned potential, and not DFT (86 atoms): 89 s on one shared H100.", "single points on a second search's paths with the learned potential PET-MAD and D3(BJ) (86 atoms): 59 s on 4 vCPUs (AMD EPYC).", "search for the lowest product with the learned potential PET-MAD and D3(BJ) (86 atoms): 213 s on 16 vCPUs (AMD EPYC).", "first guesses at the step's saddles with the learned potential PET-MAD and D3(BJ) (86 atoms): 377 s on 16 vCPUs (AMD EPYC).", "relaxations with a learned potential, and not DFT (86 atoms): 44 s on one shared H100.", "checks of the proposed structures with the learned potential PET-MAD and D3(BJ) (86 atoms): 16 s on 8 vCPUs (Intel Xeon).", "search for adsorbed complexes with the learned potential PET-MAD and D3(BJ) (86 atoms): 465 s on 16 vCPUs (Intel Xeon).", "single points of a molecule or a capped cluster in HSE06-D3(BJ), ωB97M-V, r²SCAN+rVV10, in a triple-zeta basis, in PySCF, 5 runs (26 to 28 atoms): 266 to 467 s each on 16 vCPUs (AMD EPYC, Intel Xeon).", "single points of a molecule or a capped cluster in HSE06-D3(BJ), ωB97M-V, r²SCAN+rVV10, in a triple-zeta basis, in PySCF (2 atoms): 10 s on 8 vCPUs (AMD EPYC)."]}